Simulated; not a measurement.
{"material": "amorphous Ge₃₈La₃₁Nb₃₁ oxide", "family": "optical oxide films and glasses", "design": {"base": "La", "second": "Ge", "second_percent": 38, "third": "Nb", "third_percent": 31, "fourth": null, "fourth_percent": 0}, "nominal_atomic_percent": {"Ge": 12.67, "La": 10.33, "Nb": 10.33, "O": 66.67}, "method": "The learned potential PET-MAD-S 1.6 cooled 6 melts of about 97 atoms (starting temperature 3500 to 4100 K) at 77 to 90 K/ps, with its pressure corrected to DFT's, to 45% of their starting temperature, and then to 300 K in a few ps. r²SCAN+rVV10 then relaxed each glass's atoms and volume at 0 K. Springs kept the hot anions from pairing. So fast a quench leaves more disorder than a real glass has, and the composition may really crystallise or unmix. VASP then calculated the cells in r²SCAN+rVV10 at one k-point, without spin. A cell counts as relaxed if no force is over 0.15 eV/Å. A learned potential proposes how the ions follow a strain or a field, and directions in which it slides are pinned. That can leave one cell's modulus a fifth too high. The moduli are Voigt's averages, an upper bound. Neighbours are counted within 1.32 times the cation's usual distance to its three nearest anions, and their means are over the cations. The mean bond length averages each kind of bond's median. The formation energy is from the elements' crystals and molecules, whose runs had their own cutoff and k-meshes, with no correction. The electrons' responses are plain r²SCAN's. The spectrum is of independent electrons on a finer mesh, with the empty bands raised by HSE06's shift. Tauc's line is fitted where α is 30,000 to 200,000 per cm, and no gap is given where it ends well below the cells' lowest transitions. The index is at 633 nm, from ε∞ in a finite field, with that spectrum's dispersion.", "check_against_measurements": {"summary": "Against measurements on dense films and bulk glasses of oxides and oxynitrides, this method's mean error, and its root-mean-square error in a change, were: density 1% low and 5% (45 cases); Young's modulus 18% low and 21% (29 cases); index 1% high and 3% (34 cases); dielectric constant κ 3% low and 37% (76 cases); Tauc gap 13% low and 23% (31 cases, and 1 with no value). Over amorphous materials of all sorts, they were 1% high and 2% for 50 bond lengths, and 1% high and 13% for 53 coordination numbers. No formation energy or thermal conductivity was compared.", "properties": {"density": {"bar": "met", "least_change_taken_as_resolved": "12%"}, "Young's modulus": {"bar": "missed, with an error in a change of 21% (23% among films), against a bar of 11% and 64% for predicting no change", "least_change_taken_as_resolved": "26%"}, "refractive index": {"bar": "missed, with an error in a change of 4.1% among films, against a bar of 3.5% and 19% for predicting no change", "least_change_taken_as_resolved": "7%"}, "dielectric constant κ": {"bar": "missed, with an error in a change of 37% (45% among films), against a bar of 15% and 90% for predicting no change", "least_change_taken_as_resolved": "57%"}, "Tauc gap": {"bar": "missed, with an error in a change of 23%, against a bar of 9% and 39% for predicting no change", "least_change_taken_as_resolved": "26%"}, "mean bond length": {"bar": "missed, with an error in a change of 2.7% among films, against a bar of 2% and 22% for predicting no change", "least_change_taken_as_resolved": "4%"}, "mean coordination number": {"bar": "missed, with an error in a change of 13% (15% among films), against a bar of 10% and 69% for predicting no change", "least_change_taken_as_resolved": "17%"}}}, "known_limit": "In the comparison with measurements, five of nine films with much La or Zr had a calculated κ of 1.6 to 1.8 times the measured one, though two of LaLuO₃ had a third too little. So a rise in κ that comes from adding either may not be real.", "density_g_per_cm3": {"mean": 4.886, "standard_error": 0.064, "cells": 6}, "youngs_modulus_gpa": {"mean": 64.25, "standard_error": 4.697, "cells": 6}, "refractive_index": {"mean": 1.933, "standard_error": 0.013, "cells": 4}, "static_dielectric_constant": {"mean": 14.53, "standard_error": 0.365, "cells": 4}, "tauc_gap_ev": {"mean": 4.857, "standard_error": 0.104, "cells": 4}, "mean_coordination": {"mean": 5.552, "standard_error": 0.053, "cells": 6}, "mean_bond_length_angstrom": {"mean": 2.116, "standard_error": 0.004, "cells": 6}, "formation_energy_ev_per_atom": {"mean": -2.732, "standard_error": 0.009, "cells": 6}, "reuss_lower_bound_on_youngs_modulus_gpa": 54.771, "neighbours": {"Ge": {"O": {"number": 4.392, "median_distance_angstrom": 1.774}}, "La": {"O": {"number": 7.167, "median_distance_angstrom": 2.499}}, "Nb": {"O": {"number": 5.367, "median_distance_angstrom": 1.952}}, "O": {"Ge": {"number": 0.838, "median_distance_angstrom": 1.774}, "La": {"number": 1.108, "median_distance_angstrom": 2.499}, "Nb": {"number": 0.83, "median_distance_angstrom": 1.952}}}, "spectrum": {"note": "Near and below the gap it includes the defect states that so fast a quench leaves.", "photon_energy_ev": [3.9, 4.4, 4.9, 5.4, 5.9, 6.4, 6.9, 7.4, 7.9], "epsilon_2": [0.0, 0.0, 0.086, 0.446, 1.584, 2.903, 3.526, 3.925, 3.756]}, "notes_on_the_results": {"remarks": ["HSE06's highest filled and lowest empty levels at Γ, which may be a defect's, lie 4.49, 4.59, 4.89, 4.82 eV apart in the cells. It puts the six levels on each side of the gap 1.14 eV further apart, on average, than r²SCAN does.", "Tauc's line is fitted to the cells' mean r²SCAN spectrum of independent electrons, raised by that much, where α is 30,000 to 200,000 cm⁻¹. α first reaches 10,000 cm⁻¹ at 4.95 eV and 100,000 cm⁻¹ at 5.60 eV.", "The cells' own indices are 1.894, 1.949, 1.951, 1.938, and those cells' mean density is 4.871 g/cm³."]}, "run_times": ["melt and quench on the learned potential PET-MAD-S 1.6 (with VASP's single points, to correct its pressure), 6 runs (96 to 99 atoms): 6,222 to 9,520 s each on 4 vCPUs (AMD EPYC).", "r²SCAN+rVV10 relaxation in VASP, 6 runs (96 to 99 atoms): 1,460 to 3,120 s each on 16 vCPUs (AMD EPYC, Intel Xeon).", "r²SCAN response to a field in VASP, 4 runs (96 to 99 atoms): 3,775 to 6,387 s each on 16 vCPUs (AMD EPYC).", "r²SCAN+rVV10 force constants in VASP, 4 runs (96 to 99 atoms): 1,272 to 2,353 s each on 16 vCPUs (AMD EPYC, Intel Xeon).", "r²SCAN+rVV10 elastic constants in VASP, 6 runs (96 to 99 atoms): 2,250 to 4,615 s each on 16 vCPUs (AMD EPYC, Intel Xeon).", "HSE06 levels in VASP, 4 runs (96 to 99 atoms): 366 to 473 s each on 16 vCPUs (AMD EPYC, Intel Xeon).", "r²SCAN optical spectrum in VASP, 4 runs (96 to 99 atoms): 1,115 to 1,600 s each on 16 vCPUs (AMD EPYC, Intel Xeon).", "r²SCAN response to a field in VASP (again, by damped steps, as the Born charges had missed their sum rule), 2 runs (96 atoms): 2,942 to 8,884 s each on 16 vCPUs (AMD EPYC, Intel Xeon)."]}